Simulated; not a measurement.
{"formula": "Sc3MoAl8", "space_group": "R3m", "property": "orbital make-up of the electronic states", "method": {"name": "r²SCAN, with Löwdin's projections of the states", "program": "our DFT code", "known_error": "In our tests on 61 crystals, our DFT code and VASP agreed within 0.05 eV on a centre and 1 point on a share nine times in ten, but another choice of orbitals often changes a share by 10 to 60% of itself, and typically moves a centre by 0.1 eV, or by 0.3 for an early metal's d and 0.7 for a metal's p."}, "notes": ["Our DFT code projects the states on free atoms' orbitals, made orthogonal by Löwdin's method, and our own script averages over energy, so counts and shares are approximate.", "A shell's centre is the mean energy of the middle 80% of its filled states, over all its element's atoms, and its marks are the means around their 10% and 90% points. Its count includes its share of the bonds, so a formally empty shell has one too.", "Energies are from the Fermi level, and states are counted down to −17 eV. A shell may have gaps between its marks, so its centre is a mean and needn't be a level. Weight in a distant band can pull a mark far out, and the centre too.", "Densities of states are of both spins, and are converged to about 5%, except beside narrow peaks and in dips. Those at the Fermi level are averaged over about 0.1 eV, so beside a steep edge they take in its tail.", "The rest of the states lies in shells that aren't named, such as most elements' outer s, or in no orbital, as between the atoms. Most metals' empty p shells aren't projected on, so their neighbours' counts and shares take in part of that weight.", "The d shell of Sc is wide enough to take in part of the neighbours' states, so its weight in the filled states and at the Fermi level can be too high."], "structure": {"cell": {"a": 5.232, "c": 25.781}, "sites": [["Sc", "3a", 0, 0, 0], ["Sc", "3a", 0, 0, 0.1259], ["Sc", "3a", 0, 0, 0.5048], ["Mo", "3a", 0, 0, 0.6251], ["Al", "3a", 0, 0, 0.3138], ["Al", "3a", 0, 0, 0.8142], ["Al", "9b", 0.166, 0.834, 0.8992], ["Al", "9b", 0.1672, 0.8328, 0.3953]], "relaxed_in": "r²SCAN", "starting_structure": "a calculated one from the Alexandria database"}, "values": {"filled_shells": {"Sc 3d": {"electrons_per_atom": 1.9, "centre_eV": -1.7, "lower_mark_eV": -4.8, "upper_mark_eV": -0.3}, "Mo 4d": {"electrons_per_atom": 5.5, "centre_eV": -1.78, "lower_mark_eV": -4.1, "upper_mark_eV": -0.5}, "Al 3p": {"electrons_per_atom": 2.3, "centre_eV": -3.86, "lower_mark_eV": -8.1, "upper_mark_eV": -1.1}}, "states_at_the_fermi_level_per_eV_per_atom": 0.44, "mean_states_per_eV_per_atom_in_ranges_from_the_fermi_level": {"−1.5 to 0 eV": 0.52, "−0.3 to 0 eV": 0.4, "0 to 0.3 eV": 0.33, "0 to 1.5 eV": 0.59}, "shares_at_the_fermi_level_percent": {"Sc 3d": 43, "Mo 4d": 24, "Al 3p": 19, "the rest": 14}, "states_at_the_fermi_level_per_eV_per_atom_of_its_element": {"Sc 3d": 0.76, "Mo 4d": 1.26, "Al 3p": 0.13}}, "ground_state": {"method": "r²SCAN", "program": "our DFT code", "energy_above_hull_meV_per_atom": 71, "magnetic_order": "none"}, "notes_on_the_results": {"notes": ["Within 1.5 eV of the Fermi level the density of states, per eV and atom and averaged over about 0.1 eV, is highest (0.90) at +0.95 eV. Within 1.5 eV of the Fermi level it is lowest (0.23) at +0.25 eV."]}, "run_times": {"this_property": ["Our DFT code, r²SCAN single point with density of states (12 atoms, 8×8×8 k-mesh, 15×15×15 k-mesh for the density of states): 23 s on 16 vCPUs (AMD EPYC)."]}}